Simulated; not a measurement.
{"material": "amorphous Hf₆₂La₂₅Zr₁₃ oxynitride with 31% N", "nominal_atomic_percent": {"Hf": 23.63, "La": 9.53, "N": 19.18, "O": 42.7, "Zr": 4.96}, "how_its_cells_were_made": "The learned potential PET-MAD-S 1.6 cooled 6 melts of about 100 atoms (starting temperature 4400 to 4500 K) at 96 to 99 K/ps, with its pressure corrected to DFT's, to 45% of their starting temperature, and then to 300 K in a few ps. VASP, in r²SCAN+rVV10 without spin, then relaxed each glass's atoms and volume at 0 K. Springs kept the hot anions from pairing. So fast a quench leaves more disorder than a real glass has, and the composition may really crystallise or unmix.", "cell": "Number 3 of 6. One cell's values scatter about the glass's.", "atoms_in_the_cell": {"Hf": 24, "La": 9, "N": 19, "O": 43, "Zr": 5}, "structure": {"method": "A learned potential's quench, last relaxed in r²SCAN+rVV10 by our DFT code.", "cubic_cell_side_angstrom": 11.145, "positions_angstrom": {"Hf": [[9.26, 9.9, 5.26], [1.59, 4.79, 6.93], [5.5, 3.04, 7.58], [1.9, 9.86, 6.64], [3.11, 1.57, 1.65], [8.47, 10.56, 1.13], [9.65, 10.53, 8.58], [2.37, 6.77, 0.98], [7.94, 1.28, 6.48], [2.99, 10.2, 3.89], [4.43, 5.71, 6.19], [0.97, 6.96, 4.59], [5.11, 7.24, 3.59], [4.77, 4.19, 2.5], [9.26, 7.02, 10.69], [6.46, 5.92, 8.59], [0.97, 3.84, 2.31], [6.16, 1.1, 3.65], [3.93, 8.09, 9.47], [10.77, 0.89, 3.25], [6.97, 4.07, 5.03], [0.19, 4.97, 10.23], [5.89, 6.72, 0.61], [4.13, 9.68, 1.08]], "La": [[8.94, 7.33, 3.13], [2.95, 0.24, 9.35], [5.92, 9.51, 6.26], [3.14, 2.01, 5.31], [0.53, 9.37, 0.77], [9.42, 7.27, 7.12], [6.31, 1.61, 10.58], [8.46, 3.83, 1.6], [3.52, 4.0, 9.99]], "N": [[5.42, 8.7, 10.99], [2.68, 8.62, 11.14], [10.87, 10.16, 6.85], [10.97, 5.72, 6.18], [7.24, 6.95, 10.31], [6.06, 2.17, 5.7], [4.2, 0.84, 3.29], [8.11, 10.38, 7.22], [2.48, 6.1, 5.69], [9.54, 5.41, 9.25], [3.63, 10.66, 5.78], [8.77, 3.31, 6.27], [3.58, 3.85, 7.08], [9.75, 1.38, 8.01], [4.34, 8.99, 2.99], [2.86, 3.32, 2.95], [6.41, 4.85, 6.86], [5.26, 5.13, 4.33], [7.97, 10.68, 10.33]], "O": [[9.73, 10.23, 3.2], [2.52, 9.03, 8.3], [2.26, 10.63, 1.88], [4.5, 2.88, 0.83], [7.32, 11.09, 4.81], [8.45, 2.76, 10.58], [7.15, 7.69, 7.77], [6.97, 0.5, 1.85], [0.81, 3.12, 5.91], [7.21, 2.05, 8.27], [4.28, 0.34, 0.24], [1.36, 7.57, 2.5], [5.84, 4.15, 9.41], [7.88, 8.43, 5.03], [5.18, 9.55, 8.6], [4.53, 1.84, 8.97], [9.27, 8.67, 0.98], [0.99, 1.76, 1.83], [10.39, 8.07, 4.94], [6.54, 3.02, 3.13], [9.41, 8.51, 9.23], [10.36, 2.89, 3.32], [9.7, 0.89, 5.11], [0.28, 5.32, 3.48], [1.82, 8.83, 4.92], [1.21, 0.53, 4.43], [1.68, 5.23, 8.91], [0.25, 11.01, 10.11], [1.83, 0.76, 7.32], [4.06, 6.32, 10.73], [9.97, 0.72, 1.21], [11.08, 3.1, 9.35], [6.68, 7.4, 2.4], [4.61, 6.58, 8.2], [0.3, 6.93, 11.02], [8.51, 5.05, 4.04], [9.09, 5.94, 1.24], [1.86, 4.84, 0.64], [4.99, 7.57, 5.54], [2.1, 1.99, 10.72], [4.03, 6.18, 2.15], [10.77, 3.7, 0.69], [6.26, 4.83, 1.2]], "Zr": [[0.01, 1.25, 6.58], [6.99, 9.01, 9.5], [10.18, 4.2, 5.07], [0.09, 1.77, 10.93], [9.03, 3.25, 8.7]]}}, "density": {"method": "The volume that VASP's r²SCAN+rVV10 gave after the learned potential's quench.", "known_error": "It was 4% from the measured density (root mean square) in 45 oxide glasses and dense films.", "g_per_cm3": 8.33}, "thermal_conductivity": {"method": "Calculated by the harmonic theory of Allen and Feldman, in r²SCAN+rVV10 without spin, by our plane-wave PAW DFT code. That relaxed the cell's atoms again at its volume, to 0.003 eV/Å, and found its force constants by perturbation theory, at 500 eV and Γ. They were interpolated to 4×4×4 wavevectors, with the long-ranged forces of the Born charges. A mode's diffusivity sums its couplings to the others by the heat flux, and we gave that sum's delta function a Gaussian's standard deviation of 1 meV, which is four spacings of the lower half of the modes. The modes have Bose–Einstein statistics, and the structure is frozen at every temperature. Anharmonicity, the long free paths of sound waves, any electrons' heat and a film's interfaces are left out.", "known_error": "It usually reads low, and it failed its check on films. For about 55 bulk oxide glasses at room temperature, it gave a median 0.8 of the measured value, and 0.65 to 1.1 for eight in ten. About a quarter of those were measured as diffusivities, which we multiplied by our own heat capacities. For 19 oxide and nitride films the median was 0.8 too, but that range was 0.5 to 1.6, and it predicted the changes between one laboratory's films no better than assuming none. In–Zn and In–Ga–Zn oxides read 0.45 to 0.75, and no oxide of Hf or Zr could be checked. Other temperatures are nearly unchecked, and the cold values can be much lower still, as Si₃N₄'s was at 100 K.", "at_300_k_w_per_m_k": 0.783, "along_x_y_and_z_at_300_k_w_per_m_k": [0.745, 0.807, 0.797], "by_temperature_w_per_m_k": {"100 K": 0.404, "150 K": 0.549, "200 K": 0.655, "250 K": 0.73, "300 K": 0.783, "400 K": 0.848, "500 K": 0.883, "600 K": 0.904}}, "dielectric_response": {"method": "Perturbation theory in r²SCAN+rVV10 by our DFT code, on a shifted 2×2×2 mesh, with the ions' part from the harmonic modes at Γ. One soft mode can dominate that part in a cell.", "known_error": "These weren't themselves checked against measurements. In 356 oxide cells both constants were a median 2% above those of a method in VASP, whose static constant erred by about 25% against measured oxides. That one was 1.6 to 1.8 times too high for five of nine films with much La or Zr, and only 0.4 to 0.6 of the four highest measured constants, those of Nb₂O₅, SrTa₂O₆, LaLuO₃ and a bismuth borate.", "electronic_dielectric_constant": 5.31, "static_dielectric_constant": 24.1, "mean_born_charges_e": {"Hf": 4.77, "La": 4.35, "N": -3.28, "O": -2.68, "Zr": 4.8}}, "run_times": ["r²SCAN+rVV10 relaxation, perturbation theory with a field and Allen–Feldman sums in our DFT code (100 atoms): 958 s on 16 vCPUs (AMD EPYC)."]}